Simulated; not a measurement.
{"formula": "C3H3AgN2", "space_group": "Pbca", "property": "band gap", "method": {"name": "HSE06, without phonons or spin–orbit coupling, but for the values that name the coupling", "program": "dft", "known_error": "In our tests on 80 compounds of Cu or Ag, HSE06 missed the measured gap by 0.35 eV on average, and was usually too narrow."}, "caution": "The crystal's structure or ground state is in some doubt; see the notes after the results.", "values": {"band_gap_eV": 3.84, "gap_type": "direct", "valence_top_at": "Γ", "conduction_bottom_at": "Γ", "least_direct_gap_eV": 3.84, "band_gap_with_spin_orbit_eV": 3.82}, "structure": {"cell": {"a": 5.991, "b": 6.376, "c": 20.311}, "sites": [["Ag", "8c", 0.2185, 0.1746, 0.0036], ["C", "8c", 0.0218, 0.6239, 0.8076], ["C", "8c", 0.1435, 0.2213, 0.6551], ["C", "8c", 0.1894, 0.5762, 0.8527], ["N", "8c", 0.0771, 0.232, 0.5921], ["N", "8c", 0.1281, 0.6404, 0.9127], ["H", "8c", 0.0191, 0.5896, 0.7557], ["H", "8c", 0.1515, 0.0006, 0.8455], ["H", "8c", 0.1967, 0.7153, 0.1694]], "relaxed_in": "r²SCAN+rVV10", "starting_structure": "a measured one from the Crystallography Open Database"}, "ground_state": {"method": "r²SCAN+rVV10", "program": "dft", "energy_above_hull_meV_per_atom": 303, "band_gap_eV": 2.96, "magnetic_order": "none"}, "notes_on_the_results": {"notes": ["The gap with spin–orbit coupling is HSE06's, less the 0.02 eV that the coupling takes from the gap in r²SCAN on this structure.", "The remaining notes are on the crystal's structure and ground state.", "Its volume ends 7% smaller and its cell's a ends 7% shorter than in the measured structure from which it began. The calculation leaves out thermal and zero-point expansion."]}, "run_times": {"this_property": ["HSE06 single point with band energies (72 atoms, 12 k-points, bands at 5 k-points): 34 s on 32 vCPUs (AMD EPYC).", "r²SCAN single point (72 atoms, 12 k-points): 17 s on 4 vCPUs (AMD EPYC).", "r²SCAN single point (72 atoms, 50 k-points): 14 s on 16 vCPUs (AMD EPYC).", "r²SCAN single point with band energies, 3 runs (72 atoms, 12 k-points): from 11 s (bands at 10 k-points) to 22 s (bands at 43 k-points) on 16 vCPUs (AMD EPYC), summing to 46 s.", "r²SCAN+SOC single point with band energies (72 atoms, 12 k-points, with a search for the band edges over many further k-points): 34 s on 16 vCPUs (AMD EPYC).", "Together these used 44 vCPU-minutes.", "Of these, the runs added for a study of the band edges with spin–orbit coupling (methods run: r²SCAN, r²SCAN+SOC) used 26 vCPU-minutes.", "A calculation may also rest on runs that weren't added for it."]}}